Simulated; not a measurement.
{"series": "The hops that limit the travel of guests with a vacancy of Si in 4H-SiC, at the charge -2", "what_changes": "the guest", "about": "These values are gathered from the members' own records, and the series may have further members that aren't given here. A pair of members is compared in the methods that have both. The methods disagree on it if two put it in opposite orders, each by more than any stated margin, and it's otherwise too close to tell if one is within that margin. Signs are counted likewise. A percentage is null where the mean size is within the margin. Agreement between methods doesn't show that they're right.", "quantities": [{"quantity": "the migration volume, in Å³", "methods_and_checks": ["Plane-wave PAW DFT, from supercells' stresses, with each method on its own lattice. This kind missed its check against measurements. The main methods missed five measured migration volumes, all small, by 93% of their mean size on average. Only one was in a host with a gap, germanium, where r²SCAN has the right sign but over twice the size. No saddle's anisotropy was checked. A migration volume can depend on the supercell's size, mostly in oxides and Ge. In r²SCAN a larger supercell changed 13 of 77 migration volumes by over 10% and 0.5 Å³, with a median of 19% among those. Ten of them were among the 32 in oxides, and two among the five in Ge."], "members": [{"member": "As on a site of Si paired with a vacancy of Si", "note": "The atom that moves most is Si.", "r²SCAN": -1.7, "HSE06": -2.1, "DD-r²SCAN": -2.0}, {"member": "B on a site of Si paired with a vacancy of Si", "note": "The atom that moves most is Si. In the search this pair lay above its separated parts at every Fermi level, so it isn't bound, and would last only while they can't move.", "r²SCAN": -0.3, "HSE06": -0.4, "PBEsol": -0.6}, {"member": "Bi on a site of Si paired with a vacancy of Si", "note": "The atom that moves most is Si.", "r²SCAN": 7.5, "HSE06": 7.5, "PBEsol": 8.4}, {"member": "Ge on a site of Si paired with a vacancy of Si", "note": "The atom that moves most is Si. In the search this pair lay above its separated parts at every Fermi level, so it isn't bound, and would last only while they can't move.", "r²SCAN": -0.9, "HSE06": -1.1, "PBEsol": -1.4}, {"member": "N on a site of Si paired with a vacancy of Si", "note": "The atom that moves most is Si.", "r²SCAN": 7.9, "HSE06": 7.8, "DD-r²SCAN": 7.8}, {"member": "P on a site of Si paired with a vacancy of Si", "note": "The atom that moves most is P.", "r²SCAN": -0.5, "HSE06": -2.1, "PBEsol": -1.4}, {"member": "S on a site of Si paired with a vacancy of Si", "note": "The atom that moves most is Si.", "r²SCAN": 1.1, "HSE06": 0.9, "PBEsol": 1.5}, {"member": "Sb on a site of Si paired with a vacancy of Si", "note": "The atom that moves most is Si.", "r²SCAN": -2.1, "HSE06": -2.7, "PBEsol": -2.3}, {"member": "Se on a site of Si paired with a vacancy of Si", "note": "The atom that moves most is Si.", "r²SCAN": 3.0, "HSE06": 2.9, "PBEsol": 3.5}, {"member": "Sn on a site of Si paired with a vacancy of Si", "note": "The atom that moves most is Si.", "r²SCAN": -1.2, "HSE06": -1.3, "PBEsol": -1.6}, {"member": "Te on a site of Si paired with a vacancy of Si", "note": "The atom that moves most is Si.", "r²SCAN": 5.4, "HSE06": 5.6, "PBEsol": 6.7}], "agreement": {"margin": 0.7, "all methods": {"on_each_member's_sign": {"agree": 9, "disagree": 0, "too_close_to_tell": 2}, "on_each_pair's_order": {"agree": 44, "disagree": 0, "too_close_to_tell": 11}}, "HSE06 against r²SCAN": {"on_each_member's_sign": {"agree": 9, "disagree": 0, "too_close_to_tell": 2}, "on_each_pair's_order": {"agree": 45, "disagree": 0, "too_close_to_tell": 10}, "mean_difference": -0.291, "mean_absolute_difference_as_percent_of_the_mean_size": 11.4, "mean_absolute_difference_in_changes_between_members_as_percent_of_their_mean_size": 10.9}, "PBEsol against r²SCAN": {"on_each_member's_sign": {"agree": 7, "disagree": 0, "too_close_to_tell": 2}, "on_each_pair's_order": {"agree": 30, "disagree": 0, "too_close_to_tell": 6}, "mean_difference": 0.0889, "mean_absolute_difference_as_percent_of_the_mean_size": 24.5, "mean_absolute_difference_in_changes_between_members_as_percent_of_their_mean_size": 22.9}, "DD-r²SCAN against r²SCAN": {"on_each_member's_sign": {"agree": 2, "disagree": 0}, "on_each_pair's_order": {"agree": 1, "disagree": 0}, "mean_difference": -0.2, "mean_absolute_difference_as_percent_of_the_mean_size": 4.2, "mean_absolute_difference_in_changes_between_members_as_percent_of_their_mean_size": 2.1}}}]}